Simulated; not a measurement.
{"formula": "Y5Au4In", "space_group": "P4/mmm", "property": "Mössbauer parameters", "of": {"nucleus": "197Au"}, "method": {"name": "r²SCAN", "program": "dft", "known_error": "Those of linear gold(I) were 11 to 38% too small, and those of square-planar gold(III) up to 1.9 mm/s off, most of all where the measured one is near zero."}, "notes": ["Spin–orbit coupling is left out, which can move the gradients at and beside Au and In. In our tests it moved some heavy elements' by next to nothing, and Bi's in Bi₂Se₃ by over half.", "The line was fitted to shifts from −1.47 to +2.45 mm/s, so one outside that range may be further off."], "values": {"sites": {"Au1": {"isomer_shift_mm_per_s": null, "quadrupole_splitting_mm_per_s": 0.07, "Vzz_1e21_V_per_m2": 0.68, "asymmetry": 0, "Vzz_axis": "along c"}, "Au2": {"isomer_shift_mm_per_s": null, "quadrupole_splitting_mm_per_s": 0.31, "Vzz_1e21_V_per_m2": 2.91, "asymmetry": 0, "Vzz_axis": "along c"}}}, "structure": {"cell": {"a": 3.598, "c": 18.375}, "sites": [["Y", "1a", 0, 0, 0], ["Y", "2g", 0, 0, 0.1942], ["Y", "2g", 0, 0, 0.3878], ["Au", "2h", 0.5, 0.5, 0.0969], ["Au", "2h", 0.5, 0.5, 0.294], ["In", "1d", 0.5, 0.5, 0.5]], "relaxed_in": "r²SCAN", "starting_structure": "a calculated one from the Alexandria database"}, "ground_state": {"method": "r²SCAN", "program": "dft", "energy_above_hull_meV_per_atom": 37, "magnetic_order": "none"}, "notes_on_the_results": {"notes": ["The parameters are for atoms at rest. Velocities are for the γ ray of 77.3 keV. The splitting has the sign of eQVzz, for the ground level's tabulated quadrupole moment Q of +547 mb (Stone, IAEA, INDC(NDS)-0833, 2021). A site's number counts its element's sites in the structure's order.", "At Au1 the isomer shift comes out as +6.00 mm/s.", "At Au2 the isomer shift comes out as +5.96 mm/s.", "By Löwdin's projections in the DFT code, Au1's d orbitals hold 9.60 electrons, and dxy + dx²−y² − (dxz + dyz)/2 − dz² is 0.00, with z along the axis of Vzz; Au2's d orbitals hold 9.59 electrons, and dxy + dx²−y² − (dxz + dyz)/2 − dz² is −0.01, with z along the axis of Vzz. These counts move charge from anions to cations, so they compare only between sites with like neighbours, and to about 0.03 electron. A positive imbalance makes Vzz more positive, but uneven p orbitals, which aren't counted, often outweigh it.", "The isomer shift is against a source in Pt, from the density at the nucleus by a straight line that is fitted to the measured shifts of 12 sites. It misses those by nearly a fifth of their range, so the shift isn't given as a value."]}, "run_times": {"this_property": ["r²SCAN single point with electric field gradients (10 atoms, 1,734 k-points): 70 s on 4 vCPUs (Intel Xeon).", "r²SCAN single point with electric field gradients on a coarser k-mesh as a check (10 atoms, 784 k-points): 30 s on 4 vCPUs (Intel Xeon).", "r²SCAN single point (10 atoms, 392 k-points): 27 s on 4 vCPUs (AMD EPYC).", "Together these used 8.5 vCPU-minutes."]}}